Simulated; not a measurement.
{"formula": "Mg2Te2O7", "space_group": "Cm", "property": "infrared spectrum", "method": {"name": "r²SCAN, from the harmonic vibrations at Γ and the Born charges", "program": "dft", "known_error": "In our tests of r²SCAN on 200 measured infrared and Raman lines of 41 crystals, half of the frequencies were within 1.6% and nine in ten within 7%, soft ones worst, but no intensity was compared with a measurement."}, "notes": ["By symmetry, the optical modes are 17A′ + 13A″, seen in both Raman and infrared spectra.", "Only a few kinds of bond are examined in naming a mode's motion, so it may also stretch others.", "The lines are at their harmonic, transverse frequencies. Stability away from Γ wasn't calculated. Intensities are areas, averaged over directions and for a mole of the formula as it's written. A relative one has the largest as 100. Brackets give the direction of the field that is absorbed. Only the main shares of the kinetic energy are given.", "The values leave out spin–orbit coupling.", "The remaining notes are on the crystal's structure and ground state.", "The gap in r²SCAN is typically 20 to 30% too narrow, by our tests."], "caution": "Some of these results are doubtful; see the notes after them.", "structure": {"cell": {"a": 6.773, "b": 8.132, "c": 5.298, "beta": 96.07}, "sites": [["Mg", "4b", 0, 0.1984, 0], ["Te", "2a", 0.2654, 0, 0.567], ["Te", "2a", 0.7218, 0, 0.371], ["O", "2a", 0.0524, 0, 0.3054], ["O", "2a", 0.0801, 0, 0.8094], ["O", "2a", 0.4293, 0, 0.2801], ["O", "4b", 0.2349, 0.3285, 0.1356], ["O", "4b", 0.386, 0.1922, 0.6793]], "relaxed_in": "r²SCAN", "starting_structure": "a calculated one from the Alexandria database"}, "values": {"infrared_active_lines": 30, "strongest_line_cm-1": 315, "its_intensity_km_per_mol": 814, "total_intensity_km_per_mol": 7190, "highest_polar_longitudinal_frequency_cm-1": 854, "lines": [{"frequency_cm-1": 74, "symmetry": "A″ (∥ b)", "relative_intensity": 2, "raman_active": true, "kinetic_energy": "O 70%, Mg 22%"}, {"frequency_cm-1": 119, "symmetry": "A″ (∥ b)", "relative_intensity": 1, "raman_active": true, "kinetic_energy": "Te 51%, O 47%"}, {"frequency_cm-1": 127, "symmetry": "A′ (⊥ b)", "relative_intensity": 25, "raman_active": true, "kinetic_energy": "Te 51%, O 48%"}, {"frequency_cm-1": 165, "symmetry": "A′ (⊥ b)", "relative_intensity": 0, "raman_active": true, "kinetic_energy": "Te 73%, O 26%"}, {"frequency_cm-1": 171, "symmetry": "A″ (∥ b)", "relative_intensity": 4, "raman_active": true, "kinetic_energy": "O 61%, Mg 25%"}, {"frequency_cm-1": 186, "symmetry": "A″ (∥ b)", "relative_intensity": 32, "raman_active": true, "kinetic_energy": "O 86%"}, {"frequency_cm-1": 198, "symmetry": "A′ (⊥ b)", "relative_intensity": 3, "raman_active": true, "kinetic_energy": "O 66%, Mg 25%"}, {"frequency_cm-1": 237, "symmetry": "A″ (∥ b)", "relative_intensity": 6, "raman_active": true, "kinetic_energy": "O 86%"}, {"frequency_cm-1": 243, "symmetry": "A′ (⊥ b)", "relative_intensity": 1, "raman_active": true, "kinetic_energy": "O 48%, Mg 35%, Te 17%"}, {"frequency_cm-1": 251, "symmetry": "A′ (⊥ b)", "relative_intensity": 22, "raman_active": true, "kinetic_energy": "Mg 37%, O 33%, Te 30%"}, {"frequency_cm-1": 274, "symmetry": "A″ (∥ b)", "relative_intensity": 8, "raman_active": true, "kinetic_energy": "Mg 50%, O 41%"}, {"frequency_cm-1": 306, "symmetry": "A″ (∥ b)", "relative_intensity": 2, "raman_active": true, "kinetic_energy": "Mg 49%, O 47%"}, {"frequency_cm-1": 315, "symmetry": "A′ (⊥ b)", "relative_intensity": 100, "raman_active": true, "kinetic_energy": "O 74%, Te 15%"}, {"frequency_cm-1": 331, "symmetry": "A′ (⊥ b)", "relative_intensity": 49, "raman_active": true, "kinetic_energy": "O 75%, Mg 16%"}, {"frequency_cm-1": 347, "symmetry": "A′ (⊥ b)", "relative_intensity": 86, "raman_active": true, "kinetic_energy": "Mg 72%, O 21%"}, {"frequency_cm-1": 375, "symmetry": "A′ (⊥ b)", "relative_intensity": 78, "raman_active": true, "kinetic_energy": "O 82%"}, {"frequency_cm-1": 384, "symmetry": "A″ (∥ b)", "relative_intensity": 0, "raman_active": true, "kinetic_energy": "Mg 53%, O 39%"}, {"frequency_cm-1": 397, "symmetry": "A′ (⊥ b)", "relative_intensity": 10, "raman_active": true, "kinetic_energy": "O 46%, Mg 35%, Te 19%"}, {"frequency_cm-1": 415, "symmetry": "A″ (∥ b)", "relative_intensity": 7, "raman_active": true, "kinetic_energy": "Mg 52%, O 37%"}, {"frequency_cm-1": 502, "symmetry": "A″ (∥ b)", "relative_intensity": 56, "raman_active": true, "kinetic_energy": "O 85%"}, {"frequency_cm-1": 510, "symmetry": "A′ (⊥ b)", "relative_intensity": 76, "raman_active": true, "kinetic_energy": "O 74%, Mg 24%"}, {"frequency_cm-1": 529, "symmetry": "A″ (∥ b)", "relative_intensity": 4, "raman_active": true, "kinetic_energy": "O 92%"}, {"frequency_cm-1": 541, "symmetry": "A′ (⊥ b)", "relative_intensity": 26, "raman_active": true, "kinetic_energy": "O 86%"}, {"frequency_cm-1": 626, "symmetry": "A′ (⊥ b)", "relative_intensity": 0, "raman_active": true, "kinetic_energy": "O 93%", "motion": "stretches Te–O"}, {"frequency_cm-1": 666, "symmetry": "A′ (⊥ b)", "relative_intensity": 72, "raman_active": true, "kinetic_energy": "O 93%", "motion": "stretches Te–O"}, {"frequency_cm-1": 712, "symmetry": "A″ (∥ b)", "relative_intensity": 77, "raman_active": true, "kinetic_energy": "O 91%", "motion": "stretches Te–O"}, {"frequency_cm-1": 735, "symmetry": "A′ (⊥ b)", "relative_intensity": 44, "raman_active": true, "kinetic_energy": "O 92%", "motion": "stretches Te–O"}, {"frequency_cm-1": 768, "symmetry": "A′ (⊥ b)", "relative_intensity": 15, "raman_active": true, "kinetic_energy": "O 94%", "motion": "stretches Te–O"}, {"frequency_cm-1": 804, "symmetry": "A″ (∥ b)", "relative_intensity": 51, "raman_active": true, "kinetic_energy": "O 89%", "motion": "stretches Te–O"}, {"frequency_cm-1": 806, "symmetry": "A′ (⊥ b)", "relative_intensity": 25, "raman_active": true, "kinetic_energy": "O 96%", "motion": "stretches Te–O"}]}, "ground_state": {"method": "r²SCAN", "program": "dft", "energy_above_hull_meV_per_atom": 59, "magnetic_order": "none"}, "notes_on_the_results": {"notes": ["The second strongest line, at 347 cm⁻¹, is 86% as strong as the strongest, so a small error could make them change places.", "The Born charges, as means over directions and each element's atoms, are 2.26 for Mg, 4.18 for Te and −1.84 for O. A line's dipole needn't follow from the mean Born charges, since their principal values run from 2.27 to 5.99 for Te and from −3.71 to −1.00 for O.", "In this method a strain lowers the structure's energy, so it is mechanically unstable, and these values are for it undistorted."]}, "run_times": {"this_property": ["r²SCAN DFPT Γ-point phonons, permittivity and Born charges with their ground state (11 atoms, 75 k-points, further k-points of its own for the field's response): 18 s on 16 vCPUs (AMD EPYC)."]}}